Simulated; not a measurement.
{"formula": "NiFe2I6Br2", "space_group": "P-3", "property": "electric field gradients and quadrupole couplings", "method": {"name": "r²SCAN+U+rVV10 (U = 2.4 eV on Ni and 2.5 eV on Fe)", "program": "our DFT code", "known_error": "In our tests on 74 crystals, none a known magnet or with a U, 83 quadrupole couplings lay typically 10% from the measured ones, but small ones can be far off, and in four salts with nearly degenerate d orbitals Fe's Mössbauer splittings were mostly 1.6 to 3 times too large."}, "notes": ["The gradients are for atoms at rest. Vzz is the tensor's principal value of largest size. A coupling is the size of eQVzz/h, for the isotope's tabulated quadrupole moment Q (Stone, IAEA, INDC(NDS)-0833, 2021).", "Spin–orbit coupling is left out, which can move the gradients at and beside I. In our tests it moved some heavy elements' by next to nothing, and Bi's in Bi₂Se₃ by over half.", "The gradient at Ni is less sure than the known error says. In our repeats of gradients over 0.3 × 10²¹ V/m² that passed our other checks, our DFT code's and VASP's sizes differed by over a quarter at 17 of 48 sites of Ni and 12 of 44 of Ir, against 4% of all others.", "The gradients are those of the magnetic state, whose order, uneven filling of the orbitals or slight distortion can give a site a gradient or an asymmetry that the structure's symmetry forbids. Where it makes a site's atoms differ, the largest is given. An NQR line leaves out the hyperfine field of that order, which would split it.", "The remaining notes are on the crystal's structure and ground state.", "In our tests on five chlorides and bromides, the gap in r²SCAN with a U was up to 1.5 eV too narrow.", "With spin–orbit coupling a gap in r²SCAN+U+rVV10 is usually too narrow, so it needn't be nearer the real one than the gap without.", "r²SCAN+U+rVV10 can choose the wrong magnetic order, or give one to a crystal that really has none."], "caution": "The crystal's structure or ground state is in some doubt; see the notes after the results.", "structure": {"cell": {"a": 7.03, "c": 9.559}, "sites": [["Ni", "1a", 0, 0, 0], ["Fe", "2d", "1/3", "2/3", 0.2554], ["I", "6g", -0.0113, 0.3114, 0.1713], ["Br", "2d", "1/3", "2/3", 0.4948]], "relaxed_in": "r²SCAN+U+rVV10 (U = 2.4 eV on Ni and 2.5 eV on Fe)", "starting_structure": "a calculated one from the Alexandria database"}, "values": {"sites": {"Ni": {"Vzz_1e21_V_per_m2": -0.132, "asymmetry": 0.0, "isotope": "61Ni", "quadrupole_coupling_size_MHz": 0.517, "highest_NQR_line_MHz": 0.259}, "Fe": {"Vzz_1e21_V_per_m2": -3.7, "asymmetry": 0.0}, "I": {"Vzz_1e21_V_per_m2": 38.7, "asymmetry": 0.79, "isotope": "127I", "quadrupole_coupling_size_MHz": 643, "highest_NQR_line_MHz": 176}, "Br": {"Vzz_1e21_V_per_m2": 21.1, "asymmetry": 0.0, "Vzz_axis": "along c (towards a neighbouring Fe)", "isotope": "79Br", "quadrupole_coupling_size_MHz": 158, "highest_NQR_line_MHz": 78.9}}}, "ground_state": {"method": "r²SCAN+U+rVV10", "program": "our DFT code", "energy_above_hull_meV_per_atom": 151, "magnetic_order": "ferrimagnetic", "kind_of_order_is_decided_in_this_method": false}, "notes_on_the_results": {"notes": ["By Löwdin's projections, Br's p orbital along the axis of Vzz holds 1.69 electrons, and the two across it 1.88 each on average. These counts move charge from anions to cations, so they compare only between sites with like neighbours, and to about 0.03 electron. In our tests an imbalance of under 0.2 electron followed the gradient poorly.", "The remaining notes are on the crystal's structure and ground state.", "The magnetic order is undecided, since the lowest states are too close to rank with confidence."]}, "run_times": {"this_property": ["Our DFT code, r²SCAN+U+rVV10 single point with electric field gradients (11 atoms, 108 k-points, spin-polarised): 48 s on 16 vCPUs (Intel Xeon).", "Our DFT code, r²SCAN+U+rVV10 single point (11 atoms, 108 k-points, spin-polarised): 57 s on 16 vCPUs (Intel Xeon).", "Together these used 28 vCPU-minutes."]}}